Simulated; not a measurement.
{"formula": "K2SrCeF8", "space_group": "I-4m2", "property": "spin–orbit splittings at the band edges", "method": {"name": "r²SCAN with spin–orbit coupling", "program": "dft", "known_error": "In our tests on 11 semiconductors with no atom heavier than tellurium, r²SCAN's split-off energies were typically 5% under the measured ones (in Carrier and Wei, arXiv:cond-mat/0403409), while its gaps are usually too narrow, and its spin splittings have had only one test against measurement (Sakano et al., arXiv:1205.3005)."}, "notes": ["The bands, and so the gap, were made self-consistent with spin–orbit coupling, with no atom moved.", "Coordinates of k are in the reciprocal axes of the conventional cell.", "The remaining notes are on the crystal's structure and ground state.", "The gap of a halide in r²SCAN is typically 25 to 35% too narrow, by our tests."], "structure": {"cell": {"a": 5.901, "c": 11.299}, "sites": [["K", "2a", 0, 0, 0], ["K", "2c", 0, 0.5, 0.25], ["Sr", "2b", 0, 0, 0.5], ["Ce", "2d", 0, 0.5, 0.75], ["F", "16j", 0.2148, 0.2692, 0.6324]], "relaxed_in": "r²SCAN", "starting_structure": "a calculated one from the Alexandria database"}, "values": {"r²SCAN_gap_without_the_coupling_eV": 3.02, "r²SCAN_gap_with_the_coupling_eV": 2.87, "valence_top_at": "Γ", "conduction_bottom_at": "near k = (0.46, 0, 0.54)", "valence_spin_splitting_meV": 0, "valence_spin_splitting_coefficient_α_eV_Å": "under 0.05", "conduction_spin_splitting_meV": 0, "conduction_spin_splitting_coefficient_α_eV_Å": "under 0.05"}, "ground_state": {"method": "r²SCAN", "program": "dft", "energy_above_hull_meV_per_atom": 7, "magnetic_order": "none"}, "notes_on_the_results": {"notes": ["Without the coupling, the conduction edge at the zone-boundary point k = (0, 0, 1) has three levels within 29 meV. With it, the second pair of levels there lies 9.6 meV higher than the first, and the third 107 meV higher. The closest fit to one threefold level has a split-off energy of 100 meV, with the reverse of the coupling's sign in p orbitals. That doesn't count as a value, since they may be unrelated f levels of Ce.", "Without the coupling, the valence edge isn't a threefold level that lies clear of the other bands, so it gets no split-off energy.", "Spins at the valence edge: the band's two branches lie within 1 meV of each other. Near Γ they have no splitting that is linear in k, or one with a coefficient under 0.05 eV Å.", "Spins at the conduction edge: the band's two branches lie within 1 meV of each other. Near the zone-boundary point k = (0.5, 0, 0.5) they have no splitting that is linear in k, or one with a coefficient under 0.05 eV Å."]}, "run_times": {"this_property": ["r²SCAN+SOC single point with band energies (12 atoms, 75 k-points, with a search for the band edges over many further k-points): 21 s on 16 vCPUs (AMD EPYC)."]}}